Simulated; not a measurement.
{"formula": "C8H7KS2", "space_group": "P2_1/c", "property": "Bader charges", "method": {"name": "r²SCAN+rVV10, with Bader's analysis of the density", "program": "our DFT code", "known_error": "In our tests on over 100 crystals, our DFT code's and VASP's mean charges of an element differed by 0.01 e in the median, and by about 0.3 e at most, in perchlorates, where our DFT code's match a calculation with all the electrons."}, "notes": ["Sites are numbered by element in the order of the structure's list, and are given only where an element's atoms differ by 0.05 e or more.", "A Bader charge is not an oxidation state: in a salt it's usually smaller, and in an alloy it also counts how the atoms share the space.", "Our own script averages the atoms' charges, and gives any maximum of the density on a bond between two like atoms of a non-metal or metalloid to those atoms.", "The remaining notes are on the crystal's structure and ground state.", "The gap in r²SCAN+rVV10 is typically 20 to 30% too narrow, by our tests."], "values": {"mean_charges_e": {"K": 0.83, "C": -0.1, "H": 0.05, "S": -0.2}, "charges_of_unlike_sites_e": {"C1": -0.51, "C2": -0.07, "C3": -0.03, "C4": -0.05, "C5": -0.05, "C6": -0.01, "C7": -0.03, "C8": -0.02, "S1": -0.31, "S2": -0.09}, "mean_basin_volumes_Å3": {"K": 21.0, "C": 10.9, "H": 6.7, "S": 32.8}}, "structure": {"cell": {"a": 11.202, "b": 6.47, "c": 12.502, "beta": 97.04}, "sites": [["K", "4e", 0.0411, 0.1868, 0.3978], ["C", "4e", 0.1712, 0.6809, 0.4263], ["C", "4e", 0.2244, 0.0747, 0.7883], ["C", "4e", 0.2476, 0.513, 0.3913], ["C", "4e", 0.2883, 0.2446, 0.7591], ["C", "4e", 0.3421, 0.0711, 0.962], ["C", "4e", 0.3789, 0.1666, 0.3314], ["C", "4e", 0.4057, 0.2411, 0.9326], ["C", "4e", 0.4455, -0.0208, 0.302], ["H", "4e", 0.1548, 0.491, 0.2308], ["H", "4e", 0.268, 0.1916, 0.1786], ["H", "4e", 0.3633, 0.0016, 0.0409], ["H", "4e", 0.4064, 0.6604, 0.8332], ["H", "4e", 0.4414, -0.039, 0.215], ["H", "4e", 0.478, 0.1957, 0.4888], ["H", "4e", 0.4602, 0.4863, 0.1635], ["S", "4e", 0.0252, 0.6937, 0.3665], ["S", "4e", 0.2276, 0.6565, 0.0251]], "relaxed_in": "r²SCAN+rVV10", "starting_structure": "a measured one from the Crystallography Open Database"}, "ground_state": {"method": "r²SCAN+rVV10", "program": "our DFT code", "energy_above_hull_meV_per_atom": 136, "magnetic_order": "none"}, "notes_on_the_results": {"notes": ["The remaining notes are on the crystal's structure and ground state.", "Its volume ends 7% smaller than in the measured structure from which it began. The calculation leaves out thermal and zero-point expansion."]}, "run_times": {"this_property": ["Our DFT code, r²SCAN+rVV10 single point with Bader charges (72 atoms, 48 k-points): 42 s on 16 vCPUs (AMD EPYC)."]}}